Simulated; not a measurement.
{"formula": "Sr3MgPtO6", "space_group": "R-3c", "property": "point defect", "of": {"defect": "N on O's site"}, "method": {"name": "DD-RSH-CAM supercell at one k-point, with the atoms held where r²SCAN left them after a search in PBEsol, and corrected for its size", "program": "VASP 6.6.1, with our DFT code for the band gap and the permittivities, and pydefect 0.10.1 for the correction", "known_error": "Four deep acceptors' levels were 0.4 to 1.2 eV deeper than measured."}, "notes": ["Charges from +1 to −1 were calculated, in a supercell of 66 atoms whose images lie 9.6 Å apart. There, at one mean-value k-point, away from Γ, VASP relaxed nine defect structures with PBEsol, and then, with r²SCAN, the best at each charge that the defect held. A relaxation stops, often at its first step in the second functional, once it is predicted to gain under 4 meV more in the first or 8 meV in the second, and that gain is counted. One that runs out of steps may have up to 50 meV left. The size correction (after Kumagai and Oba) uses a static permittivity of 11.6 to 11.9 by axis.", "Each charge's spin was chosen at a k-point that splits degenerate levels, and in PBEsol unless another came close there, so a higher one may be the true one. Only the nearest neighbours are listed, so longer bonds may be left out.", "The remaining notes are on the crystal's structure and ground state.", "In our tests on compounds of Rh, Ir, Pd, Pt or Au with oxygen or a halogen, the gap in r²SCAN was typically 30 to 50% narrower than HSE06's, which may itself be too wide."], "caution": "Some of these results are doubtful; see the notes after them.", "values": {"host_band_gap_eV": 6.13, "stable_charges": [1, 0, -1], "transition_levels": [{"charges": "+1/0", "above_valence_band_eV": 1.85, "below_conduction_band_eV": 4.29}, {"charges": "0/-1", "above_valence_band_eV": 3.25, "below_conduction_band_eV": 2.89}]}, "structure": {"cell": {"a": 9.637, "c": 11.114}, "sites": [["Sr", "18e", 0.3655, 0, 0.25], ["Mg", "6a", 0, 0, 0.25], ["Pt", "6b", 0, 0, 0], ["O", "36f", 0.0211, 0.1724, 0.3841]], "relaxed_in": "r²SCAN", "starting_structure": "a measured one from the Crystallography Open Database"}, "ground_state": {"method": "r²SCAN", "program": "our DFT code", "energy_above_hull_meV_per_atom": 0, "magnetic_order": "none"}, "notes_on_the_results": {"notes": ["VASP then ran DD-RSH-CAM on three of the defect's structures and on the perfect cell, with the atoms held. Those are the states that were stable in r²SCAN or might become so, and the hybrid hasn't tested any other charge. The valence-band top is the perfect cell's highest level, moved by r²SCAN's step from its k-point to the true top, and the gap of 6.1 eV is DD-RSH-CAM's by our DFT code. These values leave out spin–orbit coupling, which narrows the ground state's gap by 0.07 eV. DD-RSH-CAM's share of exact exchange falls from 100% at short range to 24% at long range, which is the inverse of the crystal's electronic permittivity, and is half way between at 0.3 Å. Where a band edge is made of d levels whose shell isn't full, DD-RSH-CAM's gap can be far too wide: by 1 to 3 eV in the monoxides from MnO to NiO (Liu et al., 2020, J. Phys.: Condens. Matter 32, 015502). In our tests it is 0.7 eV too wide in TiO₂, whose shell is empty, and in LiCoO₂, whose cobalt has no moment, it is 6.5 eV where HSE06 gives 4.2.", "As the Fermi level rises through the gap, the defect's charge goes from +1 to 0, then −1. (+1/0) lies 1.85 eV above the valence-band top and 4.29 eV below the conduction-band bottom. (0/−1) lies 3.25 eV above the valence-band top and 2.89 eV below the conduction-band bottom.", "Counting from the valence-band top, the study from r²SCAN's energies, in HSE06's gap of 4.5 eV, has (+1/0) at 1.09 eV; (0/−1) at 2.12 eV. That puts (+1/0) 3.40 eV and (0/−1) 2.37 eV below HSE06's conduction-band bottom.", "At a charge of −1, it has 1 Pt at 2.04 Å, 1 Mg at 2.13 Å and 4 Sr at 2.40 to 2.66 Å, where O had 1 Pt at 2.03 Å, 1 Mg at 2.16 Å and 4 Sr at 2.47 to 2.72 Å. At a charge of 0, with one unpaired electron and 82% of the atoms' spin on one N, it has 1 Pt at 1.96 Å, 1 Mg at 2.23 Å and 4 Sr at 2.55 to 2.78 Å, where O had 1 Pt at 2.03 Å, 1 Mg at 2.16 Å and 4 Sr at 2.47 to 2.72 Å. At a charge of +1, with two unpaired electrons and 72% of the atoms' spin on one N, it has 1 Pt at 1.87 Å, 1 Mg at 2.36 Å and 4 Sr at 2.63 to 2.81 Å, where O had 1 Pt at 2.03 Å, 1 Mg at 2.16 Å and 4 Sr at 2.47 to 2.72 Å.", "At a charge of +1, DD-RSH-CAM leaves a force of 1.2 eV/Å, net of any in the perfect cell, on an atom, so that state might gain up to some tenths of an eV by relaxing."]}, "run_times": {"this_property": ["Our DFT code, r²SCAN DFPT permittivity and Born charges with their ground state (22 atoms, 32 k-points, further k-points of its own for the field's response): 15 s on 16 vCPUs (AMD EPYC).", "Our DFT code, RPA@r²SCAN dielectric matrix at one q-point with its ground state (22 atoms, 4 k-points, 1,243 empty bands, 150 eV screening cutoff): 32 s on 16 vCPUs (AMD EPYC).", "Our DFT code, DD-RSH-CAM single point (22 atoms, 3×3×3 k-mesh): 46 s on 16 vCPUs (AMD EPYC).", "Our DFT code, DD-RSH-CAM's screened stand-in single point with band energies (22 atoms, 3×3×3 k-mesh, bands at 3 k-points): 1.9 min on 16 vCPUs (AMD EPYC).", "Our DFT code, r²SCAN single point (22 atoms, 32 k-points): 12 s on 4 vCPUs (AMD EPYC).", "Our DFT code, HSE06 single point with band energies (22 atoms, 3×3×3 k-mesh, bands at 3 k-points): 65 s on 16 vCPUs (AMD EPYC).", "Our DFT code, r²SCAN single point with band energies (22 atoms, 80 k-points, bands at 4 k-points): 21 s on 4 vCPUs (AMD EPYC).", "Our DFT code, r²SCAN DFPT Γ-point phonons, permittivity and Born charges with their ground state (22 atoms, 32 k-points, further k-points of its own for the field's response): 38 s on 16 vCPUs (AMD EPYC).", "pydefect, finite-size charge corrections, 11 runs: 2 to 3 s each on 4 vCPUs (AMD EPYC), summing to 25 s.", "Its runs, timed or not, include those on the perfect crystal, and the semilocal search for the defect's structures."]}}